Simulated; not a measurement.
{"formula": "FePd3Sb8", "space_group": "R-3", "property": "band gap", "method": {"name": "HSE06, without phonons or spin–orbit coupling", "program": "dft", "known_error": "In our tests HSE06 closed several narrow gaps, of up to 0.3 eV, and an optical one of 0.75 eV. A zero can also be false where the real crystal has a lower symmetry."}, "notes": ["The run keeps the crystal's symmetry, so it could miss a gap that needs orbitals or charges to order.", "The remaining notes are on the crystal's structure and ground state.", "r²SCAN puts the magnetic metals Cr, Fe and Co too low in energy beside many of their compounds, so one that has been made can seem unstable, most of all where that element is among its competing phases.", "r²SCAN can give a metal moments that are too large, or that the real one lacks, and can choose the wrong order."], "structure": {"cell": {"a": 9.199, "c": 11.251}, "sites": [["Fe", "3a", 0, 0, 0], ["Pd", "9e", 0.5, 0, 0], ["Sb", "6c", 0, 0, 0.3738], ["Sb", "18f", 0.0012, 0.247, 0.1224]], "relaxed_in": "r²SCAN", "starting_structure": "a calculated one, made by putting other elements into a structure from the Materials Project or the Crystallography Open Database and relaxing it with the learned potential PET-OMat"}, "values": {"band_gap_eV": 0.0}, "ground_state": {"method": "r²SCAN", "program": "dft", "energy_above_hull_meV_per_atom": 47, "band_gap_eV": 0.0, "band_gap_with_spin_orbit_eV": 0.0, "magnetic_order": "antiferromagnetic"}, "run_times": {"this_property": ["HSE06 single point with band energies (24 atoms, 24 k-points, bands at 7 k-points, spin-polarised): 6.4 min on 32 vCPUs (AMD EPYC).", "HSE06 single point (24 atoms, 24 k-points, spin-polarised): 2.5 min on 32 vCPUs (Intel Xeon).", "Together these used 4.7 vCPU-hours."]}}